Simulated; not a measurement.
{"material": "amorphous La₀.₉Al₀.₁O₁.₅ on GaN", "family": "amorphous insulators on GaN and silicon carbide", "design": {"channel": "GaN", "host": "La", "guest": "Al", "share": 0.1, "nitrogen": 0}, "what": "one periodic stack of amorphous La₀.₉Al₀.₁O₁.₅ and GaN(0001), with two interfaces", "formula": "Al4Ga120La36H18N120O69", "method": "Quenched from the melt with the learned potential PET-MAD, and partly relaxed in r²SCAN with the channel's inner planes held. The barriers use this stack's line-up, HSE06 edges for the channel, and dielectric-dependent PBE0 edges for the vibrating glass. The channel is two mirrored halves, whose backs are capped with hydrogen and face each other across a gap.", "check_against_measurements": {"summary": "Barriers for holes were compared with 18 photoemission values from three groups, mostly of simple oxides on GaN. A change of insulator within one group's values was 0.63 eV off, against 1.03 eV for predicting no change, but among the metal oxides alone it was hardly better than predicting no change. Barriers for electrons failed the same check (1.6 eV off, no better than no change), and oxynitrides, the interface's own dipole and the other properties are unchecked.", "properties": {"barrier for holes": {"bar": "missed, with an error in a change of 0.63 eV, where 0.5 was allowed and predicting no change gives 1.03", "least_change_taken_as_resolved": "0.65 eV"}}, "failed": {"barrier for electrons": "an error in a change of 1.63 eV, against a bar of 0.50 and 1.60 for predicting no change"}}, "known_limit": "Against 12 measured cases on GaN and SiC, ten of this method's conduction edges were within about 0.8 eV, as often high as low. MgO's was about 3 eV too low, and that of an oxide of Al and Ti 1.5 eV too high. So a change in the barrier for electrons between insulators was no better than predicting none.", "caveats": ["By our own rule, a cell is partly crystallised if its cations' strongest Bragg peak is over half a perfect crystal's. Glassy ones have 0.15 to 0.4 of it, and some lie between.", "The hybrid's gaps of these glasses can miss those of real films by about 2 eV either way. Silica's is 9.9 eV against a measured 8.9 (Afanas'ev and Stesmans, 2000), and MgO's barriers on GaN are 2.3 eV for holes and 0.1 for electrons, against a measured 1.2 and 2.8 (Supardan and colleagues, 2019)."], "against_photoemission": "This very pair wasn't compared. In the check's La₂O₃ on GaN, the barrier for holes is 0.97 eV below one group's measured value. This design may miss by another amount.", "quench_ps": 13.8, "partly_crystallised": false, "strongest_bragg_peak_of_the_cations": 0.357, "barriers_ev": {"electrons": 1.534, "holes": 0.59}, "r2scan_gap_at_one_k_point_ev": 2.274, "largest_force_left_ev_angstrom": 0.112, "structure_from_learned_potential": {"lattice_angstrom": [[9.567, 5.524, 0.0], [-9.567, 5.524, 0.0], [0.0, 0.0, 47.802]], "sites_fractional": [["Ga", 0.0102, 0.4917, 0.5858], ["Ga", 0.1494, 0.8185, 0.5874], ["Ga", 0.0047, 0.0037, 0.5868], ["Ga", 0.1684, 0.3307, 0.5883], ["Ga", 0.3337, 0.6739, 0.5872], ["Ga", 0.3405, 0.1637, 0.5889], ["Ga", 0.4911, 0.501, 0.5899], ["Ga", 0.6699, 0.8323, 0.5797], ["Ga", 0.5023, 0.0024, 0.5791], ["Ga", 0.6708, 0.3436, 0.5903], ["Ga", 0.8322, 0.6684, 0.5886], ["Ga", 0.8156, 0.1566, 0.5856], ["N", 0.1665, 0.6654, 0.5724], ["N", 0.3268, 0.9892, 0.5745], ["N", 0.1757, 0.1673, 0.574], ["N", 0.3286, 0.5033, 0.5742], ["N", 0.5046, 0.8358, 0.5722], ["N", 0.5014, 0.338, 0.5758], ["N", 0.662, 0.6614, 0.5738], ["N", 0.8346, 0.9994, 0.5725], ["N", 0.661, 0.1752, 0.5721], ["N", 0.8414, 0.5033, 0.5751], ["N", 0.9948, 0.8335, 0.5731], ["N", 0.9938, 0.3173, 0.5735], ["Ga", 0.1664, 0.6667, 0.5322], ["Ga", 0.3298, 0.9988, 0.5323], ["Ga", 0.1685, 0.1675, 0.5331], ["Ga", 0.3327, 0.4998, 0.5333], ["Ga", 0.4989, 0.8317, 0.5306], ["Ga", 0.5005, 0.3342, 0.534], ["Ga", 0.6661, 0.6633, 0.5322], ["Ga", 0.8357, 0.0016, 0.5315], ["Ga", 0.6681, 0.1705, 0.5313], ["Ga", 0.8346, 0.5004, 0.5336], ["Ga", 0.9989, 0.833, 0.5326], ["Ga", 0.0003, 0.3315, 0.5326], ["N", 0.0, 0.5, 0.5192], ["N", 0.1667, 0.8333, 0.5192], ["N", 0.0, 0.0, 0.5192], ["N", 0.1667, 0.3333, 0.5192], ["N", 0.3333, 0.6667, 0.5192], ["N", 0.3333, 0.1667, 0.5192], ["N", 0.5, 0.5, 0.5192], ["N", 0.6667, 0.8333, 0.5192], ["N", 0.5, 0.0, 0.5192], ["N", 0.6667, 0.3333, 0.5192], ["N", 0.8333, 0.6667, 0.5192], ["N", 0.8333, 0.1667, 0.5192], ["Ga", 0.0, 0.5, 0.4783], ["Ga", 0.1667, 0.8333, 0.4783], ["Ga", 0.0, 0.0, 0.4783], ["Ga", 0.1667, 0.3333, 0.4783], ["Ga", 0.3333, 0.6667, 0.4783], ["Ga", 0.3333, 0.1667, 0.4783], ["Ga", 0.5, 0.5, 0.4783], ["Ga", 0.6667, 0.8333, 0.4783], ["Ga", 0.5, 0.0, 0.4783], ["Ga", 0.6667, 0.3333, 0.4783], ["Ga", 0.8333, 0.6667, 0.4783], ["Ga", 0.8333, 0.1667, 0.4783], ["N", 0.1667, 0.6667, 0.4649], ["N", 0.3333, 1.0, 0.4649], ["N", 0.1667, 0.1667, 0.4649], ["N", 0.3333, 0.5, 0.4649], ["N", 0.5, 0.8333, 0.4649], ["N", 0.5, 0.3333, 0.4649], ["N", 0.6667, 0.6667, 0.4649], ["N", 0.8333, 1.0, 0.4649], ["N", 0.6667, 0.1667, 0.4649], ["N", 0.8333, 0.5, 0.4649], ["N", 0.0, 0.8333, 0.4649], ["N", 1.0, 0.3333, 0.4649], ["Ga", 0.1667, 0.6667, 0.424], ["Ga", 0.3333, 1.0, 0.424], ["Ga", 0.1667, 0.1667, 0.424], ["Ga", 0.3333, 0.5, 0.424], ["Ga", 0.5, 0.8333, 0.424], ["Ga", 0.5, 0.3333, 0.424], ["Ga", 0.6667, 0.6667, 0.424], ["Ga", 0.8333, 1.0, 0.424], ["Ga", 0.6667, 0.1667, 0.424], ["Ga", 0.8333, 0.5, 0.424], ["Ga", 0.0, 0.8333, 0.424], ["Ga", 1.0, 0.3333, 0.424], ["N", 0.0, 0.5, 0.4106], ["N", 0.1667, 0.8333, 0.4106], ["N", 0.0, 0.0, 0.4106], ["N", 0.1667, 0.3333, 0.4106], ["N", 0.3333, 0.6667, 0.4106], ["N", 0.3333, 0.1667, 0.4106], ["N", 0.5, 0.5, 0.4106], ["N", 0.6667, 0.8333, 0.4106], ["N", 0.5, 0.0, 0.4106], ["N", 0.6667, 0.3333, 0.4106], ["N", 0.8333, 0.6667, 0.4106], ["N", 0.8333, 0.1667, 0.4106], ["Ga", 0.0, 0.5, 0.3696], ["Ga", 0.1667, 0.8333, 0.3696], ["Ga", 0.0, 0.0, 0.3696], ["Ga", 0.1667, 0.3333, 0.3696], ["Ga", 0.3333, 0.6667, 0.3696], ["Ga", 0.3333, 0.1667, 0.3696], ["Ga", 0.5, 0.5, 0.3696], ["Ga", 0.6667, 0.8333, 0.3696], ["Ga", 0.5, 0.0, 0.3696], ["Ga", 0.6667, 0.3333, 0.3696], ["Ga", 0.8333, 0.6667, 0.3696], ["Ga", 0.8333, 0.1667, 0.3696], ["N", 0.1667, 0.6667, 0.3562], ["N", 0.3333, 1.0, 0.3562], ["N", 0.1667, 0.1667, 0.3562], ["N", 0.3333, 0.5, 0.3562], ["N", 0.5, 0.8333, 0.3562], ["N", 0.5, 0.3333, 0.3562], ["N", 0.6667, 0.6667, 0.3562], ["N", 0.8333, 1.0, 0.3562], ["N", 0.6667, 0.1667, 0.3562], ["N", 0.8333, 0.5, 0.3562], ["N", 0.0, 0.8333, 0.3562], ["N", 1.0, 0.3333, 0.3562], ["H", 0.3333, 1.0, 0.3349], ["H", 0.1667, 0.1667, 0.3349], ["H", 0.3333, 0.5, 0.3349], ["H", 0.5, 0.8333, 0.3349], ["H", 0.6667, 0.6667, 0.3349], ["H", 0.6667, 0.1667, 0.3349], ["H", 0.8333, 0.5, 0.3349], ["H", 0.0, 0.8333, 0.3349], ["H", 1.0, 0.3333, 0.3349], ["Ga", 0.9968, 0.4974, 0.9985], ["Ga", 0.1674, 0.8359, 0.0101], ["Ga", 0.0052, 0.0073, 0.0004], ["Ga", 0.1676, 0.3321, 0.9995], ["Ga", 0.3355, 0.6651, 0.0006], ["Ga", 0.3374, 0.1664, 0.9989], ["Ga", 0.5026, 0.4979, 0.999], ["Ga", 0.6693, 0.8313, 0.0002], ["Ga", 0.4984, 0.9916, 0.9988], ["Ga", 0.6658, 0.3319, 0.0001], ["Ga", 0.8394, 0.6694, 0.9994], ["Ga", 0.8275, 0.1597, 0.9983], ["N", 0.1662, 0.6655, 0.013], ["N", 0.3373, 0.0005, 0.0142], ["N", 0.173, 0.1702, 0.0134], ["N", 0.3334, 0.4985, 0.0134], ["N", 0.5009, 0.8294, 0.0137], ["N", 0.5001, 0.332, 0.0135], ["N", 0.6703, 0.6643, 0.0129], ["N", 0.8349, 0.9994, 0.0136], ["N", 0.6625, 0.1618, 0.0127], ["N", 0.8344, 0.5005, 0.0131], ["N", 0.0008, 0.8375, 0.0146], ["N", 0.9984, 0.3309, 0.0119], ["Ga", 0.1665, 0.6635, 0.0552], ["Ga", 0.3372, 0.0036, 0.0554], ["Ga", 0.168, 0.1676, 0.0542], ["Ga", 0.3336, 0.4991, 0.0541], ["Ga", 0.5005, 0.8332, 0.0543], ["Ga", 0.5003, 0.3338, 0.0541], ["Ga", 0.6666, 0.6659, 0.0539], ["Ga", 0.8333, 0.0004, 0.0542], ["Ga", 0.6666, 0.1662, 0.0537], ["Ga", 0.8334, 0.5, 0.054], ["Ga", 0.997, 0.8337, 0.0557], ["Ga", 0.9996, 0.3323, 0.0535], ["N", 0.0, 0.5, 0.0677], ["N", 0.1667, 0.8333, 0.0677], ["N", 0.0, 0.0, 0.0677], ["N", 0.1667, 0.3333, 0.0677], ["N", 0.3333, 0.6667, 0.0677], ["N", 0.3333, 0.1667, 0.0677], ["N", 0.5, 0.5, 0.0677], ["N", 0.6667, 0.8333, 0.0677], ["N", 0.5, 0.0, 0.0677], ["N", 0.6667, 0.3333, 0.0677], ["N", 0.8333, 0.6667, 0.0677], ["N", 0.8333, 0.1667, 0.0677], ["Ga", 0.0, 0.5, 0.1087], ["Ga", 0.1667, 0.8333, 0.1087], ["Ga", 0.0, 0.0, 0.1087], ["Ga", 0.1667, 0.3333, 0.1087], ["Ga", 0.3333, 0.6667, 0.1087], ["Ga", 0.3333, 0.1667, 0.1087], ["Ga", 0.5, 0.5, 0.1087], ["Ga", 0.6667, 0.8333, 0.1087], ["Ga", 0.5, 0.0, 0.1087], ["Ga", 0.6667, 0.3333, 0.1087], ["Ga", 0.8333, 0.6667, 0.1087], ["Ga", 0.8333, 0.1667, 0.1087], ["N", 0.1667, 0.6667, 0.1221], ["N", 0.3333, 1.0, 0.1221], ["N", 0.1667, 0.1667, 0.1221], ["N", 0.3333, 0.5, 0.1221], ["N", 0.5, 0.8333, 0.1221], ["N", 0.5, 0.3333, 0.1221], ["N", 0.6667, 0.6667, 0.1221], ["N", 0.8333, 1.0, 0.1221], ["N", 0.6667, 0.1667, 0.1221], ["N", 0.8333, 0.5, 0.1221], ["N", 0.0, 0.8333, 0.1221], ["N", 1.0, 0.3333, 0.1221], ["Ga", 0.1667, 0.6667, 0.163], ["Ga", 0.3333, 1.0, 0.163], ["Ga", 0.1667, 0.1667, 0.163], ["Ga", 0.3333, 0.5, 0.163], ["Ga", 0.5, 0.8333, 0.163], ["Ga", 0.5, 0.3333, 0.163], ["Ga", 0.6667, 0.6667, 0.163], ["Ga", 0.8333, 1.0, 0.163], ["Ga", 0.6667, 0.1667, 0.163], ["Ga", 0.8333, 0.5, 0.163], ["Ga", 0.0, 0.8333, 0.163], ["Ga", 1.0, 0.3333, 0.163], ["N", 0.0, 0.5, 0.1764], ["N", 0.1667, 0.8333, 0.1764], ["N", 0.0, 0.0, 0.1764], ["N", 0.1667, 0.3333, 0.1764], ["N", 0.3333, 0.6667, 0.1764], ["N", 0.3333, 0.1667, 0.1764], ["N", 0.5, 0.5, 0.1764], ["N", 0.6667, 0.8333, 0.1764], ["N", 0.5, 0.0, 0.1764], ["N", 0.6667, 0.3333, 0.1764], ["N", 0.8333, 0.6667, 0.1764], ["N", 0.8333, 0.1667, 0.1764], ["Ga", 0.0, 0.5, 0.2173], ["Ga", 0.1667, 0.8333, 0.2173], ["Ga", 0.0, 0.0, 0.2173], ["Ga", 0.1667, 0.3333, 0.2173], ["Ga", 0.3333, 0.6667, 0.2173], ["Ga", 0.3333, 0.1667, 0.2173], ["Ga", 0.5, 0.5, 0.2173], ["Ga", 0.6667, 0.8333, 0.2173], ["Ga", 0.5, 0.0, 0.2173], ["Ga", 0.6667, 0.3333, 0.2173], ["Ga", 0.8333, 0.6667, 0.2173], ["Ga", 0.8333, 0.1667, 0.2173], ["N", 0.1667, 0.6667, 0.2307], ["N", 0.3333, 1.0, 0.2307], ["N", 0.1667, 0.1667, 0.2307], ["N", 0.3333, 0.5, 0.2307], ["N", 0.5, 0.8333, 0.2307], ["N", 0.5, 0.3333, 0.2307], ["N", 0.6667, 0.6667, 0.2307], ["N", 0.8333, 1.0, 0.2307], ["N", 0.6667, 0.1667, 0.2307], ["N", 0.8333, 0.5, 0.2307], ["N", 0.0, 0.8333, 0.2307], ["N", 1.0, 0.3333, 0.2307], ["H", 0.3333, 1.0, 0.2521], ["H", 0.1667, 0.1667, 0.2521], ["H", 0.3333, 0.5, 0.2521], ["H", 0.5, 0.8333, 0.2521], ["H", 0.6667, 0.6667, 0.2521], ["H", 0.6667, 0.1667, 0.2521], ["H", 0.8333, 0.5, 0.2521], ["H", 0.0, 0.8333, 0.2521], ["H", 1.0, 0.3333, 0.2521], ["O", 0.6938, 0.8357, 0.8072], ["La", 0.6368, 0.5954, 0.6614], ["La", 0.5332, 0.1527, 0.9335], ["La", 0.9619, 0.31, 0.933], ["La", 0.2643, 0.2135, 0.6592], ["Al", 0.8901, 0.6619, 0.8172], ["O", 0.8479, 0.1143, 0.8359], ["La", 0.0192, 0.3568, 0.7126], ["O", 0.519, 0.6761, 0.8589], ["O", 0.7458, 0.537, 0.7984], ["O", 0.726, 0.6599, 0.9067], ["La", 0.3659, 0.6943, 0.7544], ["La", 0.5079, 0.4855, 0.8872], ["O", 0.2481, 0.8933, 0.847], ["O", 0.0856, 0.9179, 0.9134], ["O", 0.3739, 0.1343, 0.6262], ["O", 0.2228, 0.0654, 0.803], ["O", 0.0149, 0.0983, 0.6828], ["O", 0.2275, 0.3751, 0.687], ["O", 0.0278, 0.0287, 0.9626], ["La", 0.6475, 0.9055, 0.7016], ["O", 0.0236, 0.6212, 0.8208], ["O", 0.6397, 0.9514, 0.8876], ["O", 0.4858, 0.3497, 0.6797], ["O", 0.6739, 0.829, 0.9619], ["O", 0.9247, 0.8314, 0.733], ["O", 0.1929, 0.42, 0.7477], ["O", 0.3325, 0.8312, 0.907], ["O", 0.3412, 0.7081, 0.8046], ["O", 0.7449, 0.1049, 0.6214], ["La", 0.4199, 0.5625, 0.8187], ["O", 0.1339, 0.6688, 0.7609], ["O", 0.6628, 0.3373, 0.9618], ["Al", 0.3353, 0.4995, 0.9494], ["O", 0.4807, 0.493, 0.9611], ["O", 0.7003, 0.3712, 0.6282], ["Al", 0.6614, 0.3677, 0.814], ["O", 0.8411, 0.7049, 0.8485], ["O", 0.1023, 0.577, 0.6867], ["O", 0.4878, 0.9714, 0.6818], ["O", 0.3598, 0.7392, 0.6234], ["O", 0.8527, 0.1144, 0.7362], ["O", 0.9684, 0.8127, 0.7956], ["La", 0.2774, 0.549, 0.6539], ["La", 0.3626, 0.0289, 0.7206], ["La", 0.7964, 0.5132, 0.9301], ["O", 0.4151, 0.2299, 0.8998], ["O", 0.4681, 0.9526, 0.9608], ["La", 0.9445, 0.1915, 0.6452], ["O", 0.3667, 0.5367, 0.9137], ["O", 0.4716, 0.5251, 0.6273], ["O", 0.4643, 0.5436, 0.7704], ["O", 0.3902, 0.9208, 0.7579], ["O", 0.8513, 0.3037, 0.6741], ["O", 0.2892, 0.1929, 0.7376], ["La", 0.027, 0.0613, 0.7311], ["O", 0.0271, 0.0018, 0.8442], ["O", 0.0416, 0.2051, 0.8994], ["La", 0.2046, 0.1582, 0.9283], ["O", 0.0015, 0.5145, 0.96], ["La", 0.7212, 0.7089, 0.7658], ["La", 0.0493, 0.7868, 0.8734], ["O", 0.8975, 0.4271, 0.7436], ["La", 0.761, 0.8679, 0.8534], ["La", 0.4145, 0.4422, 0.7189], ["La", 0.9645, 0.6467, 0.7236], ["La", 0.4162, 0.8354, 0.862], ["La", 0.3852, 0.1556, 0.8457], ["O", 0.4955, 0.2894, 0.7974], ["O", 0.343, 0.3514, 0.8488], ["La", 0.6206, 0.2285, 0.6675], ["O", 0.6182, 0.8378, 0.7486], ["O", 0.9957, 0.0808, 0.7839], ["La", 0.162, 0.7493, 0.941], ["O", 0.6826, 0.5294, 0.7348], ["O", 0.1691, 0.386, 0.8116], ["La", 0.7316, 0.1999, 0.8629], ["O", 0.3468, 0.1414, 0.9611], ["O", 0.0067, 0.0268, 0.6245], ["O", 0.1803, 0.3449, 0.9595], ["O", 0.7464, 0.8397, 0.6695], ["La", 0.2788, 0.2805, 0.7815], ["O", 0.0624, 0.4758, 0.6222], ["O", 0.7608, 0.2934, 0.9085], ["La", 0.5139, 0.8084, 0.9296], ["La", 0.0874, 0.2342, 0.8521], ["La", 0.8609, 0.867, 0.9344], ["La", 0.2243, 0.8425, 0.7969], ["La", 0.9337, 0.5425, 0.6478], ["O", 0.3215, 0.6469, 0.9614], ["La", 0.0285, 0.4624, 0.7887], ["O", 0.0158, 0.6211, 0.9072], ["O", 0.1116, 0.7899, 0.6258], ["O", 0.8628, 0.6409, 0.6816], ["La", 0.329, 0.9139, 0.6451], ["O", 0.6314, 0.3437, 0.8498], ["O", 0.8119, 0.1492, 0.9602], ["Al", 0.0394, 0.9851, 0.8075], ["O", 0.2151, 0.9821, 0.6792], ["O", 0.7623, 0.2934, 0.7995], ["O", 0.1828, 0.3206, 0.6269], ["O", 0.5275, 0.0525, 0.8435], ["La", 0.9685, 0.8747, 0.6602], ["O", 0.8186, 0.6779, 0.6264], ["O", 0.8865, 0.7031, 0.9616], ["La", 0.6635, 0.3335, 0.7539], ["O", 0.4785, 0.6491, 0.6946], ["O", 0.5828, 0.1993, 0.7165], ["La", 0.7626, 0.048, 0.7852]]}, "structure_after_r2scan": {"lattice_angstrom": [[9.567, 5.524, 0.0], [-9.567, 5.524, 0.0], [0.0, 0.0, 47.802]], "sites_fractional": [["Ga", 0.0097, 0.4925, 0.5862], ["Ga", 0.1496, 0.819, 0.5876], ["Ga", 0.0047, 0.0046, 0.587], ["Ga", 0.1691, 0.3317, 0.5886], ["Ga", 0.3335, 0.6742, 0.5874], ["Ga", 0.3408, 0.1638, 0.5892], ["Ga", 0.4918, 0.5023, 0.59], ["Ga", 0.67, 0.8334, 0.5808], ["Ga", 0.5027, 0.0025, 0.5803], ["Ga", 0.6705, 0.3438, 0.5905], ["Ga", 0.8321, 0.6695, 0.5889], ["Ga", 0.816, 0.1573, 0.5857], ["N", 0.1662, 0.6654, 0.5725], ["N", 0.3272, 0.9895, 0.5745], ["N", 0.1763, 0.1682, 0.5741], ["N", 0.3289, 0.5041, 0.5741], ["N", 0.5048, 0.8363, 0.5723], ["N", 0.5014, 0.3384, 0.5757], ["N", 0.6623, 0.6629, 0.5738], ["N", 0.8345, 0.9997, 0.5725], ["N", 0.6608, 0.1751, 0.5722], ["N", 0.8413, 0.5041, 0.5752], ["N", 0.9951, 0.8345, 0.5732], ["N", 0.9944, 0.3183, 0.5736], ["Ga", 0.1664, 0.6667, 0.5325], ["Ga", 0.33, 0.9987, 0.5327], ["Ga", 0.1686, 0.1677, 0.5334], ["Ga", 0.3326, 0.5, 0.5335], ["Ga", 0.4992, 0.8319, 0.5311], ["Ga", 0.5006, 0.3343, 0.5343], ["Ga", 0.6661, 0.6637, 0.5326], ["Ga", 0.8355, 0.0014, 0.5318], ["Ga", 0.6677, 0.1703, 0.5317], ["Ga", 0.8347, 0.5006, 0.534], ["Ga", 0.9989, 0.8332, 0.5329], ["Ga", 0.0004, 0.3316, 0.5329], ["N", 0.0, 0.5, 0.5192], ["N", 0.1667, 0.8333, 0.5192], ["N", 0.0, 0.0, 0.5192], ["N", 0.1667, 0.3333, 0.5192], ["N", 0.3333, 0.6667, 0.5192], ["N", 0.3333, 0.1667, 0.5192], ["N", 0.5, 0.5, 0.5192], ["N", 0.6667, 0.8333, 0.5192], ["N", 0.5, 0.0, 0.5192], ["N", 0.6667, 0.3333, 0.5192], ["N", 0.8333, 0.6667, 0.5192], ["N", 0.8333, 0.1667, 0.5192], ["Ga", 0.0, 0.5, 0.4783], ["Ga", 0.1667, 0.8333, 0.4783], ["Ga", 0.0, 0.0, 0.4783], ["Ga", 0.1667, 0.3333, 0.4783], ["Ga", 0.3333, 0.6667, 0.4783], ["Ga", 0.3333, 0.1667, 0.4783], ["Ga", 0.5, 0.5, 0.4783], ["Ga", 0.6667, 0.8333, 0.4783], ["Ga", 0.5, 0.0, 0.4783], ["Ga", 0.6667, 0.3333, 0.4783], ["Ga", 0.8333, 0.6667, 0.4783], ["Ga", 0.8333, 0.1667, 0.4783], ["N", 0.1667, 0.6667, 0.4649], ["N", 0.3333, 1.0, 0.4649], ["N", 0.1667, 0.1667, 0.4649], ["N", 0.3333, 0.5, 0.4649], ["N", 0.5, 0.8333, 0.4649], ["N", 0.5, 0.3333, 0.4649], ["N", 0.6667, 0.6667, 0.4649], ["N", 0.8333, 1.0, 0.4649], ["N", 0.6667, 0.1667, 0.4649], ["N", 0.8333, 0.5, 0.4649], ["N", 0.0, 0.8333, 0.4649], ["N", 1.0, 0.3333, 0.4649], ["Ga", 0.1667, 0.6667, 0.424], ["Ga", 0.3333, 1.0, 0.424], ["Ga", 0.1667, 0.1667, 0.424], ["Ga", 0.3333, 0.5, 0.424], ["Ga", 0.5, 0.8333, 0.424], ["Ga", 0.5, 0.3333, 0.424], ["Ga", 0.6667, 0.6667, 0.424], ["Ga", 0.8333, 1.0, 0.424], ["Ga", 0.6667, 0.1667, 0.424], ["Ga", 0.8333, 0.5, 0.424], ["Ga", 0.0, 0.8333, 0.424], ["Ga", 1.0, 0.3333, 0.424], ["N", 0.0, 0.5, 0.4106], ["N", 0.1667, 0.8333, 0.4106], ["N", 0.0, 0.0, 0.4106], ["N", 0.1667, 0.3333, 0.4106], ["N", 0.3333, 0.6667, 0.4106], ["N", 0.3333, 0.1667, 0.4106], ["N", 0.5, 0.5, 0.4106], ["N", 0.6667, 0.8333, 0.4106], ["N", 0.5, 0.0, 0.4106], ["N", 0.6667, 0.3333, 0.4106], ["N", 0.8333, 0.6667, 0.4106], ["N", 0.8333, 0.1667, 0.4106], ["Ga", 0.0, 0.5, 0.3696], ["Ga", 0.1667, 0.8333, 0.3696], ["Ga", 0.0, 0.0, 0.3696], ["Ga", 0.1667, 0.3333, 0.3696], ["Ga", 0.3333, 0.6667, 0.3696], ["Ga", 0.3333, 0.1667, 0.3696], ["Ga", 0.5, 0.5, 0.3696], ["Ga", 0.6667, 0.8333, 0.3696], ["Ga", 0.5, 0.0, 0.3696], ["Ga", 0.6667, 0.3333, 0.3696], ["Ga", 0.8333, 0.6667, 0.3696], ["Ga", 0.8333, 0.1667, 0.3696], ["N", 0.1667, 0.6667, 0.3562], ["N", 0.3333, 1.0, 0.3562], ["N", 0.1667, 0.1667, 0.3562], ["N", 0.3333, 0.5, 0.3562], ["N", 0.5, 0.8333, 0.3562], ["N", 0.5, 0.3333, 0.3562], ["N", 0.6667, 0.6667, 0.3562], ["N", 0.8333, 1.0, 0.3562], ["N", 0.6667, 0.1667, 0.3562], ["N", 0.8333, 0.5, 0.3562], ["N", 0.0, 0.8333, 0.3562], ["N", 1.0, 0.3333, 0.3562], ["H", 0.3333, 1.0, 0.3349], ["H", 0.1667, 0.1667, 0.3349], ["H", 0.3333, 0.5, 0.3349], ["H", 0.5, 0.8333, 0.3349], ["H", 0.6667, 0.6667, 0.3349], ["H", 0.6667, 0.1667, 0.3349], ["H", 0.8333, 0.5, 0.3349], ["H", 0.0, 0.8333, 0.3349], ["H", 1.0, 0.3333, 0.3349], ["Ga", 0.9974, 0.4979, 0.9983], ["Ga", 0.1679, 0.8366, 0.0098], ["Ga", 0.0055, 0.0077, 0.0002], ["Ga", 0.1681, 0.3324, 0.9992], ["Ga", 0.3362, 0.6658, 0.0002], ["Ga", 0.3379, 0.1668, 0.9988], ["Ga", 0.5028, 0.4983, 0.9992], ["Ga", 0.6698, 0.8318, 0.9999], ["Ga", 0.499, 0.992, 0.9985], ["Ga", 0.6663, 0.3326, 0.9998], ["Ga", 0.8394, 0.6696, 0.9992], ["Ga", 0.8285, 0.1606, 0.9982], ["N", 0.167, 0.6663, 0.0129], ["N", 0.3379, 0.0008, 0.0142], ["N", 0.1737, 0.1707, 0.0135], ["N", 0.3335, 0.4991, 0.0135], ["N", 0.5017, 0.83, 0.0136], ["N", 0.5006, 0.3323, 0.0136], ["N", 0.6707, 0.6649, 0.013], ["N", 0.8353, 0.9998, 0.0136], ["N", 0.663, 0.1623, 0.0126], ["N", 0.8349, 0.5009, 0.0131], ["N", 0.0012, 0.8379, 0.0146], ["N", 0.9993, 0.3316, 0.0119], ["Ga", 0.1666, 0.6636, 0.0549], ["Ga", 0.3374, 0.0036, 0.0551], ["Ga", 0.1682, 0.1679, 0.054], ["Ga", 0.3335, 0.4991, 0.054], ["Ga", 0.5007, 0.8333, 0.0541], ["Ga", 0.5003, 0.3337, 0.0539], ["Ga", 0.6667, 0.6661, 0.0537], ["Ga", 0.8332, 0.0004, 0.0539], ["Ga", 0.6666, 0.1662, 0.0534], ["Ga", 0.8332, 0.5, 0.0537], ["Ga", 0.997, 0.8338, 0.0554], ["Ga", 0.9997, 0.3323, 0.0532], ["N", 0.0, 0.5, 0.0677], ["N", 0.1667, 0.8333, 0.0677], ["N", 0.0, 0.0, 0.0677], ["N", 0.1667, 0.3333, 0.0677], ["N", 0.3333, 0.6667, 0.0677], ["N", 0.3333, 0.1667, 0.0677], ["N", 0.5, 0.5, 0.0677], ["N", 0.6667, 0.8333, 0.0677], ["N", 0.5, 0.0, 0.0677], ["N", 0.6667, 0.3333, 0.0677], ["N", 0.8333, 0.6667, 0.0677], ["N", 0.8333, 0.1667, 0.0677], ["Ga", 0.0, 0.5, 0.1087], ["Ga", 0.1667, 0.8333, 0.1087], ["Ga", 0.0, 0.0, 0.1087], ["Ga", 0.1667, 0.3333, 0.1087], ["Ga", 0.3333, 0.6667, 0.1087], ["Ga", 0.3333, 0.1667, 0.1087], ["Ga", 0.5, 0.5, 0.1087], ["Ga", 0.6667, 0.8333, 0.1087], ["Ga", 0.5, 0.0, 0.1087], ["Ga", 0.6667, 0.3333, 0.1087], ["Ga", 0.8333, 0.6667, 0.1087], ["Ga", 0.8333, 0.1667, 0.1087], ["N", 0.1667, 0.6667, 0.1221], ["N", 0.3333, 1.0, 0.1221], ["N", 0.1667, 0.1667, 0.1221], ["N", 0.3333, 0.5, 0.1221], ["N", 0.5, 0.8333, 0.1221], ["N", 0.5, 0.3333, 0.1221], ["N", 0.6667, 0.6667, 0.1221], ["N", 0.8333, 1.0, 0.1221], ["N", 0.6667, 0.1667, 0.1221], ["N", 0.8333, 0.5, 0.1221], ["N", 0.0, 0.8333, 0.1221], ["N", 1.0, 0.3333, 0.1221], ["Ga", 0.1667, 0.6667, 0.163], ["Ga", 0.3333, 1.0, 0.163], ["Ga", 0.1667, 0.1667, 0.163], ["Ga", 0.3333, 0.5, 0.163], ["Ga", 0.5, 0.8333, 0.163], ["Ga", 0.5, 0.3333, 0.163], ["Ga", 0.6667, 0.6667, 0.163], ["Ga", 0.8333, 1.0, 0.163], ["Ga", 0.6667, 0.1667, 0.163], ["Ga", 0.8333, 0.5, 0.163], ["Ga", 0.0, 0.8333, 0.163], ["Ga", 1.0, 0.3333, 0.163], ["N", 0.0, 0.5, 0.1764], ["N", 0.1667, 0.8333, 0.1764], ["N", 0.0, 0.0, 0.1764], ["N", 0.1667, 0.3333, 0.1764], ["N", 0.3333, 0.6667, 0.1764], ["N", 0.3333, 0.1667, 0.1764], ["N", 0.5, 0.5, 0.1764], ["N", 0.6667, 0.8333, 0.1764], ["N", 0.5, 0.0, 0.1764], ["N", 0.6667, 0.3333, 0.1764], ["N", 0.8333, 0.6667, 0.1764], ["N", 0.8333, 0.1667, 0.1764], ["Ga", 0.0, 0.5, 0.2173], ["Ga", 0.1667, 0.8333, 0.2173], ["Ga", 0.0, 0.0, 0.2173], ["Ga", 0.1667, 0.3333, 0.2173], ["Ga", 0.3333, 0.6667, 0.2173], ["Ga", 0.3333, 0.1667, 0.2173], ["Ga", 0.5, 0.5, 0.2173], ["Ga", 0.6667, 0.8333, 0.2173], ["Ga", 0.5, 0.0, 0.2173], ["Ga", 0.6667, 0.3333, 0.2173], ["Ga", 0.8333, 0.6667, 0.2173], ["Ga", 0.8333, 0.1667, 0.2173], ["N", 0.1667, 0.6667, 0.2307], ["N", 0.3333, 1.0, 0.2307], ["N", 0.1667, 0.1667, 0.2307], ["N", 0.3333, 0.5, 0.2307], ["N", 0.5, 0.8333, 0.2307], ["N", 0.5, 0.3333, 0.2307], ["N", 0.6667, 0.6667, 0.2307], ["N", 0.8333, 1.0, 0.2307], ["N", 0.6667, 0.1667, 0.2307], ["N", 0.8333, 0.5, 0.2307], ["N", 0.0, 0.8333, 0.2307], ["N", 1.0, 0.3333, 0.2307], ["H", 0.3333, 1.0, 0.2521], ["H", 0.1667, 0.1667, 0.2521], ["H", 0.3333, 0.5, 0.2521], ["H", 0.5, 0.8333, 0.2521], ["H", 0.6667, 0.6667, 0.2521], ["H", 0.6667, 0.1667, 0.2521], ["H", 0.8333, 0.5, 0.2521], ["H", 0.0, 0.8333, 0.2521], ["H", 1.0, 0.3333, 0.2521], ["O", 0.6919, 0.8371, 0.8075], ["La", 0.6355, 0.5973, 0.662], ["La", 0.534, 0.1522, 0.9332], ["La", 0.9634, 0.3105, 0.9324], ["La", 0.263, 0.2147, 0.6596], ["Al", 0.8872, 0.6597, 0.8175], ["O", 0.8488, 0.1175, 0.8362], ["La", 0.0174, 0.3573, 0.7131], ["O", 0.5186, 0.677, 0.8594], ["O", 0.7449, 0.535, 0.7982], ["O", 0.7276, 0.6625, 0.9069], ["La", 0.3656, 0.6952, 0.7552], ["La", 0.5105, 0.4852, 0.8866], ["O", 0.2461, 0.8944, 0.8473], ["O", 0.0873, 0.9159, 0.9138], ["O", 0.3742, 0.1341, 0.6262], ["O", 0.2202, 0.0661, 0.8033], ["O", 0.0103, 0.0995, 0.6826], ["O", 0.2234, 0.3749, 0.6869], ["O", 0.0285, 0.0291, 0.9627], ["La", 0.645, 0.9075, 0.7021], ["O", 0.0212, 0.6202, 0.8216], ["O", 0.6378, 0.9533, 0.8878], ["O", 0.4831, 0.3517, 0.6797], ["O", 0.6744, 0.8291, 0.9619], ["O", 0.927, 0.8356, 0.7334], ["O", 0.19, 0.4171, 0.7478], ["O", 0.3349, 0.8311, 0.9068], ["O", 0.3407, 0.7108, 0.8055], ["O", 0.7453, 0.1041, 0.6212], ["La", 0.4205, 0.5639, 0.8191], ["O", 0.1327, 0.6696, 0.7608], ["O", 0.663, 0.3387, 0.9618], ["Al", 0.3366, 0.4992, 0.9494], ["O", 0.4815, 0.4937, 0.9616], ["O", 0.6987, 0.3718, 0.6283], ["Al", 0.6605, 0.3664, 0.8141], ["O", 0.8354, 0.7012, 0.8486], ["O", 0.1015, 0.5789, 0.686], ["O", 0.4835, 0.9726, 0.682], ["O", 0.359, 0.7417, 0.6233], ["O", 0.8516, 0.1188, 0.7366], ["O", 0.9663, 0.8116, 0.7962], ["La", 0.278, 0.5519, 0.6549], ["La", 0.3585, 0.029, 0.7211], ["La", 0.7985, 0.5142, 0.9297], ["O", 0.4163, 0.2294, 0.9], ["O", 0.4677, 0.9517, 0.9608], ["La", 0.9444, 0.1949, 0.6458], ["O", 0.3687, 0.5338, 0.9137], ["O", 0.473, 0.5294, 0.6271], ["O", 0.4642, 0.5451, 0.7708], ["O", 0.3859, 0.9199, 0.758], ["O", 0.8483, 0.3044, 0.6741], ["O", 0.2868, 0.1945, 0.7376], ["La", 0.0246, 0.0645, 0.7313], ["O", 0.0253, 0.001, 0.8446], ["O", 0.0431, 0.206, 0.8996], ["La", 0.2053, 0.1571, 0.9279], ["O", 0.0026, 0.5146, 0.96], ["La", 0.7213, 0.7112, 0.7662], ["La", 0.0455, 0.7851, 0.8728], ["O", 0.8963, 0.4296, 0.7437], ["La", 0.7589, 0.8685, 0.8532], ["La", 0.4123, 0.4443, 0.7193], ["La", 0.9633, 0.6495, 0.7239], ["La", 0.4154, 0.8364, 0.8612], ["La", 0.385, 0.156, 0.8451], ["O", 0.4949, 0.2888, 0.7975], ["O", 0.3433, 0.3518, 0.8488], ["La", 0.617, 0.2289, 0.6681], ["O", 0.6166, 0.8373, 0.7484], ["O", 0.9933, 0.0806, 0.7845], ["La", 0.1643, 0.7523, 0.9402], ["O", 0.6821, 0.5321, 0.7347], ["O", 0.1673, 0.3891, 0.8118], ["La", 0.729, 0.1986, 0.8628], ["O", 0.3471, 0.1407, 0.9613], ["O", 0.0077, 0.0301, 0.6244], ["O", 0.1816, 0.3449, 0.9596], ["O", 0.7436, 0.8397, 0.6701], ["La", 0.2758, 0.2812, 0.7819], ["O", 0.0598, 0.4753, 0.6225], ["O", 0.7606, 0.2934, 0.9086], ["La", 0.5151, 0.8059, 0.9288], ["La", 0.0871, 0.2347, 0.852], ["La", 0.8624, 0.8684, 0.9341], ["La", 0.2216, 0.8423, 0.7971], ["La", 0.9321, 0.543, 0.6484], ["O", 0.323, 0.6467, 0.9613], ["La", 0.0262, 0.4629, 0.7888], ["O", 0.0183, 0.6197, 0.9068], ["O", 0.1083, 0.7885, 0.6255], ["O", 0.8615, 0.6433, 0.6816], ["La", 0.3242, 0.9123, 0.6459], ["O", 0.6318, 0.3455, 0.8499], ["O", 0.8148, 0.1516, 0.9603], ["Al", 0.037, 0.9843, 0.8079], ["O", 0.2112, 0.9818, 0.6794], ["O", 0.7617, 0.2922, 0.7997], ["O", 0.1841, 0.3233, 0.6268], ["O", 0.5271, 0.0522, 0.8423], ["La", 0.9655, 0.8768, 0.6606], ["O", 0.8165, 0.6798, 0.6264], ["O", 0.8867, 0.7037, 0.9617], ["La", 0.6624, 0.336, 0.7541], ["O", 0.4736, 0.6497, 0.6942], ["O", 0.5781, 0.1996, 0.7168], ["La", 0.7619, 0.0525, 0.7857]]}, "definitions": "The barrier for holes is the channel's valence edge less the insulator's, and that for electrons is the insulator's conduction edge less the channel's. By our own rule, the glass's valence edge passes over one filled level for every 20 anions, which in oxides usually puts it 0.2 to 0.7 eV under the highest, and with nitrogen can put it further. Its conduction edge passes over up to as many empty levels that are spread over fewer than ten atoms.", "run_times": ["r²SCAN and HSE06 on the channel's crystal (4 atoms): 11 s on 16 vCPUs (Intel Xeon).", "melt, quench and vibrations of the glass with PET-MAD, 6 runs (95 atoms): 807 to 944 s each on 4 vCPUs (Intel Xeon).", "r²SCAN relaxation of the glass in the DFT code, 6 runs (95 atoms): 131 to 1,472 s each on 16 vCPUs (AMD EPYC, Intel Xeon).", "levels of the glass in the DFT code, once with HSE06 and twice with dielectric-dependent PBE0, 6 runs (95 atoms): 270 to 1,296 s each on 16 vCPUs (AMD EPYC, Intel Xeon).", "melt and quench of the insulator on the channel with PET-MAD, 10 runs (277 atoms): 631 to 1,499 s each on 16 vCPUs (AMD EPYC, Intel Xeon).", "r²SCAN relaxation of the stack in the DFT code, 10 runs (367 atoms): 389 to 1,281 s each on 16 vCPUs (AMD EPYC, Intel Xeon)."]}